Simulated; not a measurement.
{"formula": "ScAuAl2", "space_group": "Cmcm", "property": "optical response and colour of a metal", "method": {"name": "r²SCAN", "program": "dft", "known_error": "In our tests on 21 metals, its reflectance near 633 nm missed the measured one by 4 percentage points in the median, but by 19 to 28 in copper, TiN and AuAl₂, and in an earlier test by 38 in VN."}, "notes": ["The spectrum is that of independent particles, without local fields or spin–orbit coupling. The free electrons' damping isn't calculated, but taken as 0.1 eV. The transitions between bands are smeared by 0.1 eV, and their lifetimes, which would smooth peaks and dips, are left out.", "A reflectance is a flat surface's at normal incidence, and the colour is that of its mirror reflection in daylight. They and ε are means over polarisations. The film is free-standing and has that mean ε, and the sunlight is AM1.5G. The sphere is far smaller than the wavelength, and a value for a range is a mean over photon energy.", "r²SCAN puts the filled d bands of Au too high, so any transitions from them begin too low, in a true metal by some tenths of an eV.", "The lowest plasmon is taken as the first energy at which ε₁ rises through zero with an ε₂ under 2, or under 5 if that zero is sharp. The strongest peak of energy loss can lie far higher. Over 8 eV ε₁ often grazes zero, so the plasmon can be many eV wide, and another zero could have counted. Its energy hasn't been tested against measurement."], "caution": "The crystal's structure or ground state is in some doubt; see the notes after the results.", "values": {"unscreened_plasma_energy_of_free_electrons_eV": 4.59, "least_unscreened_plasma_energy_over_polarisations_eV": 2.89, "polarisation_of_plasmon_and_onset": "along a", "lowest_plasmon_eV": 13.35, "interband_onset_eV": null, "reflectance_percent": {"450 nm": 53, "550 nm": 54, "633 nm": 53, "650 nm": 54}, "permittivity_at_633_nm": {"ε1": 1.2, "ε2": 20}, "interband_ε2": {"0.5 eV": 52, "0.75 eV": 34, "1 eV": 26, "1.25 eV": 20, "1.5 eV": 20, "2 eV": 20, "3 eV": 13, "5 eV": 8.5}, "colour_CIELAB": {"L*": 78, "a*": -1, "b*": 1, "C*": 1}, "sunlight_absorbed_by_an_opaque_piece_percent": 42, "daylight_through_a_10_nm_film_percent": 23, "width_of_hyperbolic_range_eV": 0.0, "absorption_of_a_small_sphere_in_water_um2_per_um3": {"400 to 700 nm": 15, "700 to 1350 nm": 5.9}, "mean_interband_ε2_from_800_to_2500_nm": 28}, "structure": {"cell": {"a": 3.367, "b": 19.584, "c": 4.375}, "sites": [["Sc", "4c", 0, 0.095, 0.25], ["Au", "4c", 0, 0.3372, 0.25], ["Al", "4c", 0, 0.4666, 0.25], ["Al", "4c", 0, 0.7347, 0.25]], "relaxed_in": "r²SCAN", "starting_structure": "a calculated one from the Alexandria database"}, "ground_state": {"method": "r²SCAN", "program": "dft", "energy_above_hull_meV_per_atom": 55, "magnetic_order": "none"}, "notes_on_the_results": {"notes": ["The free electrons' plasma energy is 4.59 eV (5.8 along a, 2.9 along b and 4.6 along c). The plasmon is given for light polarised along a, where the crystal conducts best. That polarisation's ε₁ first rises through zero at 3.49 eV, but with an ε₂ of 8.2 that is too damped to count as a plasmon. The lowest zero that is sharp, or has little loss, is the plasmon at 13.35 eV.", "For light polarised along a, the ε₂ of the transitions between bands is already over 1 at 0.3 eV, the lowest energy that is looked at, so no onset is given. A clear window, in which it stays under 1 just above the plasmon, is looked for only where the plasmon lies under 5 eV.", "At 633 nm, by axis, ε is −1.9 + 16i along a, 5.1 + 23i along b and 0.48 + 22i along c. Depending on the polarisation, it reflects 52% along a, 53% along b and 55% along c, a contrast of 3 points.", "The absorption of a small sphere of it in water has no strong, clear peak between 0.5 and 5 eV, but rises to 61 μm² per μm³ by 5 eV. The sphere's plasmon needs ε₁ near −3.5 and a small ε₂.", "From 0.92 eV to 3.45 eV, ε₁ is negative for one polarisation and positive for another, and that is the widest of several such stretches. But to count as hyperbolic it has to be larger in size than ε₂ in both, and no such range is 0.05 eV wide. Within that stretch it comes nearest at 1.36 eV, where ε is −7.4 + 24i along a, 11 + 22i along b and −7.5 + 15i along c.", "The remaining notes are on the crystal's structure and ground state.", "Another structure of this formula, one from Alexandria in space group Cmcm too but with its atoms arranged differently, lies 50 meV per atom below the crystal."]}, "run_times": {"this_property": ["r²SCAN single point with independent-particle optics (8 atoms, 450 k-points, 225-point k-mesh for the optics, 91 bands, k·p interpolation between the k-points): 92 s on 4 vCPUs (Intel Xeon)."]}}